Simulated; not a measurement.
{"formula": "Ni2CrSe4", "space_group": "Imma", "property": "band gap", "method": {"name": "HSE06, without phonons or spin–orbit coupling", "program": "dft", "known_error": "In our tests HSE06 left no gap in two magnets that are measured to have one of about 1 eV or more."}, "notes": ["The calculation keeps the crystal's symmetry, so it could miss a gap that needs orbitals or charges to order, or atoms to pair.", "The remaining notes are on the crystal's structure and ground state.", "Without a U, r²SCAN can turn an insulating sulfide or selenide with moments into a metal, as r²SCAN did GaV₄S₈ in our tests, though most such metals had no gap in HSE06 either.", "r²SCAN can give a metal moments that are too large, or that the real one lacks, and can choose the wrong order."], "values": {"band_gap_eV": 0.0}, "structure": {"cell": {"a": 7.116, "b": 7.243, "c": 10.166}, "sites": [["Ni", "4a", 0, 0, 0], ["Ni", "4e", 0, 0.25, 0.6256], ["Cr", "4c", 0.25, 0.25, 0.25], ["Se", "8h", 0, 0.0098, 0.2405], ["Se", "8i", 0.2347, 0.25, 0.0041]], "relaxed_in": "r²SCAN", "starting_structure": "a calculated one from the Alexandria database"}, "ground_state": {"method": "r²SCAN", "program": "dft", "energy_above_hull_meV_per_atom": 23, "band_gap_eV": 0.0, "magnetic_order": "ferrimagnetic"}, "notes_on_the_results": {"notes": ["Neither spin has a gap at the Fermi level in HSE06."]}, "run_times": {"this_property": ["HSE06 single point with band energies, 2 runs (14 atoms, 4×4×4 k-mesh, bands at 7 k-points, spin-polarised): 7.3 to 27 min each on 16 vCPUs.", "PBEsol+U single point, 6 runs (14 atoms, 2×2×2 k-mesh, spin-polarised): 7 to 24 s each on 4 vCPUs, summing to 72 s.", "PBEsol+U search for the lowest filling of the orbitals (14 atoms, 2×2×2 k-mesh, spin-polarised, light settings): 69 s on 4 vCPUs (AMD EPYC).", "Together these used 9.2 vCPU-hours."]}}